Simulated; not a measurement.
{"step": "SiH4* → SiH3* + H*", "covered_by": "O*, 8 in the cell, or 7.9 a nm²", "face": "Ru(0001)", "about": "Part of a network of reactions for the thermal atomic layer deposition of Ru on itself. The slab was cut from the crystal at rev-vdW-DF2's lattice (a = 2.711, c = 4.276 Å), and is 6.4 Å thick, with its lowest 50% of atoms held. In rev-vdW-DF2's tests of this slab with Cl, CO and an adatom, a finer k-mesh than the energies' moved an energy of adsorption by up to 0.01 eV (0.5%), a wider cell (where the site was the same) by 0.01 eV (0.6%), and more held layers by 0.07 eV (3.3%), where the percentages are of those energies' mean size.", "method": "Plane-wave PAW DFT in our DFT code. rev-vdW-DF2 made the structures and vibrations, from starts that learned potentials proposed, and r²SCAN+rVV10, optB88-vdW and RPBE are single points on those structures. optB88-vdW is close kin to rev-vdW-DF2, so their agreement shows little. RPBE has no dispersion, so it binds large fragments too weakly, to the slab and to each other. A star marks what is adsorbed. Energies are electronic, with no zero-point energy unless they say so. PET-MAD ran with D3 dispersion. The slab is Ru64, with its lowest 32 atoms held, in a cell of 1.02 nm² by 22.5 Å, with a dipole correction. Its k-mesh is 2×2 shifted for structures and 3×3 shifted for energies, which are extrapolated from a Gaussian smearing of 0.2 eV. Each energy had a search for lower electronic states. rev-vdW-DF2's also tested for a magnet, and the other methods have spin only where it found one. In a bond or a structure the slab's atoms are marked (s) and the layer's (l), and z is from the slab's highest atom under the layer alone. Atoms count as bonded within 1.22 times the sum of their covalent radii plus 0.1 Å, and hollows of different stacking aren't told apart. Wavenumbers are with the slab held still, so by the reduced mass the stretch of a bond to one of its atoms is too low, by up to about half where that atom is much the lighter. The layer is held still too, so the stretch of a heavy atom's bond to one of its light atoms can be several times too low. The layer's copies are spectators, and whatever the equation names is added to them. Every structure has that same count, which stay whole on the slab but are arranged anew, and its energy is taken against the layer alone, as its own search arranged it, which needn't be the lowest way. What is added can squeeze the spectators into the rest of a small cell, which can cost more than on a wide face at this coverage. Only a metal atom that is added, bare or in a complex, may bond to spectators, and not if one of its ligands is their like. Any other bond to one counts as another species, and so as another step. Whether such a layer would form, or last at a process's temperature, isn't tested here. Each reactant and product is at its lowest found, in a cell of its own with the whole layer. But SiH4* was sought by landing the free molecule, so a lower form may lie behind a barrier. A path may pass through such a form, and the values still count from the given one.", "the_layer_alone_in_rev-vdW-DF2": {"copies_by_their_bonds": {"O to 3 Ru": 8}}, "search": "The learned potential PET-MAD began 18 scans and 40 guesses with the bonds half made, tried tops in 32 further arrangements of the spectators, and refined the lowest. DFT tried 3 of its lowest paths, and a lower one may exist. Moves between sites, of the spectators too, are taken to be faster than the step.", "known_errors": ["Against 15 barriers of small molecules on Ru, Rh, Ir and NiAl, derived from measurements (three are those of functionals that match molecular beams, one of them RPBE), the mean absolute error was 0.41 eV (46% of the mean size) in rev-vdW-DF2, 0.50 (55%) in r²SCAN+rVV10, 0.35 (39%) in optB88-vdW and 0.16 (18%) in RPBE. On average rev-vdW-DF2 put the 7 from the gas 0.56 eV (77%) too low, the 5 splittings on the surface 0.29 eV (31%) too low and the 3 recombinations 0.28 eV (22%) too high. In rev-vdW-DF2, 29 differences between them of over 0.2 eV (0.87 on average) were 58% off, and 86% had the right sign. So rev-vdW-DF2 missed our pass mark (0.2 eV and 25%, with differences under 50% off and 85% right in sign). RPBE met it. Trends between faces are barely tested. No measured case had a halogen, a precursor or a large ligand, or was on Mo or a silicide.", "That check is of clean faces. Among spectators only two values were checked, water's binding among O on Ru and CO's barrier to burning among O on Rh (with 0.44 of a layer, against the measured 0.5), and the mean absolute error was 0.18 eV (20% of the mean size) in rev-vdW-DF2, 0.33 (37%) in r²SCAN+rVV10, 0.18 (21%) in optB88-vdW and 0.27 (30%) in RPBE. These are too few for a pass.", "A lower arrangement may exist. A fragment that is no step's reactant has seldom had such a start.", "Of 161 random states and tops on covered faces, a search twice as long from another seed found one lower by over 0.1 eV for 29 (18%), by 1.12 eV at most, and only a higher one for 25. It found one for 1 of the 2 that had none.", "In 14 random cases with no spin in the narrower cells, VASP's r²SCAN+rVV10 gave the saddles' heights over their two ends within 0.008 eV of this program's on average (1.0% of their mean size), and 0.04 eV at worst."], "outcome": "The top is a saddle that was converged on DFT's forces, with a negative curvature along its mode. DFT relaxations from its two sides gave the structures before and after it. Those could stop at 0.05 eV/Å, so either may be a shelf and no true minimum.", "top_above_the_reactants_eV": {"covered": {"rev-vdW-DF2": 0.0, "r²SCAN+rVV10": 0.02, "optB88-vdW": -0.02, "RPBE": 0.0, "range": "0.04 eV, of values near zero (0.04 eV without RPBE)"}}, "top_above_the_free_molecule_eV": {"covered": {"rev-vdW-DF2": -1.84, "r²SCAN+rVV10": -2.26, "optB88-vdW": -1.55, "RPBE": -1.0, "range": "1.26 eV, 76% of their mean size (0.71 eV without RPBE)", "signs": "agree"}}, "top_above_the_products_eV": {"covered": {"rev-vdW-DF2": 0.08, "r²SCAN+rVV10": -0.01, "optB88-vdW": 0.04, "RPBE": 0.1, "range": "0.11 eV, of values near zero (0.09 eV without RPBE)"}}, "reaction_energy_eV": {"covered": {"rev-vdW-DF2": -0.08, "r²SCAN+rVV10": 0.02, "optB88-vdW": -0.06, "RPBE": -0.1, "range": "0.12 eV, of values near zero (0.10 eV without RPBE)", "signs": "too near zero to tell"}}, "entrance": "PET-MAD pressed the molecule through the layer onto the slab and lifted it off in several ways, and DFT relaxed only the highest point of the lowest one or two, with the height of its centre held and springs that keep its bonds from stretching far, which can raise it. A point whose layer then moved by over 0.8 Å is passed over, so the easiest way in may be lower. It lay 3.1 Å from the slab, and at -0.22 eV against the free molecule in rev-vdW-DF2. So no clear barrier over the gas was seen, but the potential may hide one further in.", "rates": {"about": "By transition-state theory, at kT/h over the highest in free energy of the top and the two sides, with no tunnelling, diffusion or count of equivalent paths. Where two fragments meet, a constant is per site, and is to be multiplied by both coverages. The adsorbate's atoms vibrate harmonically on a rigid slab, with imaginary modes and those under 50 cm⁻¹ raised to that, which understates the entropy of what is loosely bound. They leave out the layer's own vibrations and the entropy of its arrangements.", "°C": [200, 300, 400], "forward": {"rev-vdW-DF2_zero_point_change_to_the_top_eV": -0.02, "rev-vdW-DF2_prefactor_over_the_top_at_300_°C_per_s": "6.9e+12", "log10_rate_constant_per_s": {"rev-vdW-DF2": [13.0, 13.0, 13.0], "r²SCAN+rVV10": [12.6, 12.6, 12.7], "optB88-vdW": [13.0, 13.1, 13.1], "RPBE": [13.0, 13.0, 13.0], "range": [0.4, 0.5, 0.4], "range_without_RPBE": [0.4, 0.5, 0.4]}}, "backward": {"rev-vdW-DF2_zero_point_change_to_the_top_eV": -0.01, "rev-vdW-DF2_prefactor_over_the_top_at_300_°C_per_s": "1.2e+13", "log10_rate_constant_per_s": {"rev-vdW-DF2": [12.3, 12.5, 12.7], "r²SCAN+rVV10": [13.0, 13.1, 13.1], "optB88-vdW": [12.6, 12.8, 12.9], "RPBE": [12.1, 12.3, 12.5], "range": [0.9, 0.8, 0.6], "range_without_RPBE": [0.7, 0.6, 0.4]}}, "from_the_gas": {"about": "Of an ideal gas that is trapped at every collision, and then either leaves or takes this step, on 15 sites a nm². It assumes a free way to where the path begins, which may be a ready hole in the layer, so the real chance may be orders of magnitude lower.", "collisions_per_site_and_s_at_10_Pa": [14000.0, 13000.0, 12000.0], "log10_chance_per_collision_if_the_way_in_is_free": {"rev-vdW-DF2": [0.0, 0.0, 0.0], "r²SCAN+rVV10": [0.0, 0.0, 0.0], "optB88-vdW": [0.0, 0.0, 0.0], "RPBE": [0.0, 0.0, 0.0], "range": [0.0, 0.0, 0.0], "range_without_RPBE": [0.0, 0.0, 0.0]}}}, "in_rev-vdW-DF2": {"apart": {"SiH4*": "Si to 3 Ru; H to 1 Ru (×3)", "H*": "H to 3 Ru", "SiH3*": "Si to 3 Ru; H to 1 Ru (×2)"}, "along_the_path": {"before": {"eV_against_the_top_on_the_structures_mesh": -0.01, "parting_Si1–H5_Å": 1.86, "bonded": "Si to 3 Ru; H to 1 Ru (×3)"}, "top": {"eV_against_the_top_on_the_structures_mesh": 0.0, "parting_Si1–H5_Å": 2.13, "bonded": "Si to 3 Ru; H to 1 Ru (×3)"}, "after": {"eV_against_the_top_on_the_structures_mesh": -0.07, "parting_Si1–H5_Å": 2.73, "bonded": "Si to 3 Ru; H to 1 Ru (×2); H to 2 Ru"}}, "at_the_top": {"bonds_to_the_slab_Å": {"Si1–Ru(s)": [2.33, 2.42, 2.44], "H3–Ru(s)": [1.72], "H4–Ru(s)": [1.74], "H5–Ru(s)": [1.65]}, "own_bonds_Å": {"Si1–H2": 1.49, "Si1–H3": 1.75, "Si1–H4": 1.73}, "bader_charge_e": 0.25, "bader_charges_e": {"Si1": 1.77, "H2": -0.59, "H3": -0.38, "H4": -0.41, "H5": -0.14}, "work_function_eV": {"the_layer_alone": 6.06, "with_it": 5.64}, "wavenumbers_cm-1": "231i 182 224 333 362 503 529 579 605 975 1046 1582 1632 1835 2186", "to_the_nearest_spectators_Å": ["H4–O(l) 2.94", "H3–O(l) 2.95", "H4–O(l) 3.01"], "structure_Å": "Si1 0.00 0.00 1.71; H2 0.09 0.08 3.19; H3 -1.59 0.72 1.62; H4 -0.11 -1.72 1.64; H5 1.98 0.78 1.50; Ru(s) -0.06 -1.64 -0.09; Ru(s) -1.43 0.72 -0.09; Ru(s) 1.38 0.71 -0.03; O(l) -2.65 -3.14 1.24; O(l) -4.08 -0.81 1.18; O(l) 2.51 -3.12 1.19"}}, "doubts": ["Some of these results are doubtful; see the notes after them."], "notes_on_the_results": {"doubts": ["On PET-MAD 24 of 56 starts of SiH4* broke up, so it may split where it reaches the slab, as most of those starts put it in a ready hole in the layer. Its state is only the lowest that stayed whole."]}, "run_times": ["a search for a fragment's layers with the learned potential PET-MAD (82 atoms): 707 s on 16 vCPUs (AMD EPYC).", "anneals by molecular dynamics, and relaxations with a learned potential, and not DFT (72 atoms): 100 s on one shared H100.", "relaxations with a learned potential, and not DFT (72 atoms): 1 s on one shared H100.", "rev-vdW-DF2 relaxation of a slab in our DFT code, 4 runs (72 atoms): 32 to 37 s each on 16 vCPUs (AMD EPYC).", "rev-vdW-DF2 single point on a slab in our DFT code, with a search for lower electronic states, 3 runs (72 to 77 atoms): 19 to 232 s each on 16 vCPUs (AMD EPYC).", "a search for a fragment's poses with the learned potential PET-MAD (69 atoms): 114 s on 16 vCPUs (AMD EPYC).", "a search for a fragment's poses among spectators with the learned potential PET-MAD (77 atoms): 279 s on 16 vCPUs (AMD EPYC).", "a search for a step's saddles with the learned potential PET-MAD (77 atoms): 437 s on 16 vCPUs (AMD EPYC).", "rev-vdW-DF2 search for a saddle and its ends in our DFT code, with the learned potential PET-MAD choosing the steps (77 atoms): 382 s on 16 vCPUs (AMD EPYC).", "r²SCAN+rVV10 single point on a slab in our DFT code, with a search for lower electronic states, 2 runs (72 to 77 atoms): 116 to 129 s each on 16 vCPUs (AMD EPYC).", "optB88-vdW single point on a slab in our DFT code, with a search for lower electronic states, 2 runs (72 to 77 atoms): 36 to 51 s each on 16 vCPUs (AMD EPYC).", "RPBE single point on a slab in our DFT code, with a search for lower electronic states, 2 runs (72 to 77 atoms): 29 to 33 s each on 16 vCPUs (AMD EPYC).", "rev-vdW-DF2 force constants of an adsorbate by finite differences in our DFT code (77 atoms): 354 s on 16 vCPUs (AMD EPYC)."]}